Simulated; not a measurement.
{"formula": "Zr4InAsN2", "space_group": "P-6m2", "property": "orbital make-up of the electronic states", "method": {"name": "r²SCAN, with Löwdin's projections of the states", "program": "our DFT code", "known_error": "In our tests on 61 crystals, our DFT code and VASP agreed within 0.05 eV on a centre and 1 point on a share nine times in ten, but another choice of orbitals often changes a share by 10 to 60% of itself, and typically moves a centre by 0.1 eV, or by 0.3 for an early metal's d and 0.7 for a metal's p."}, "notes": ["Our DFT code projects the states on free atoms' orbitals, made orthogonal by Löwdin's method, and our own script averages over energy, so counts and shares are approximate.", "A shell's centre is the mean energy of the middle 80% of its filled states, over all its element's atoms, and its marks are the means around their 10% and 90% points. Its count includes its share of the bonds, so a formally empty shell has one too.", "What a shell has below the lowest energy that is counted, as in the 2s bands of N, O and F, is left out, so its count can be short.", "Energies are from the Fermi level, and states are counted down to −12 eV, or −17 for In 5s and As 4s. A shell may have gaps between its marks, so its centre is a mean and needn't be a level. Weight in a distant band can pull a mark far out, and the centre too.", "Densities of states are of both spins, and are converged to about 5%, except beside narrow peaks and in dips. Those at the Fermi level are averaged over about 0.1 eV, so beside a steep edge they take in its tail.", "The rest of the states lies in shells that aren't named, such as most elements' outer s, or in no orbital, as between the atoms. Most metals' empty p shells aren't projected on, so their neighbours' counts and shares take in part of that weight.", "These states are calculated without spin–orbit coupling, which would split In 5p."], "structure": {"cell": {"a": 3.377, "c": 13.547}, "sites": [["Zr", "2g", 0, 0, 0.3608], ["Zr", "2h", "1/3", "2/3", 0.1808], ["In", "1a", 0, 0, 0], ["As", "1d", "1/3", "2/3", 0.5], ["N", "2i", "2/3", "1/3", 0.2684]], "relaxed_in": "r²SCAN", "starting_structure": "a calculated one from the Open Quantum Materials Database"}, "values": {"filled_shells": {"Zr 4d": {"electrons_per_atom": 2.8, "centre_eV": -3.07, "lower_mark_eV": -6.1, "upper_mark_eV": -0.7}, "In 5s": {"electrons_per_atom": 1.2, "centre_eV": -5.72, "lower_mark_eV": -8.1, "upper_mark_eV": -3.0}, "In 5p": {"electrons_per_atom": 2.2, "centre_eV": -2.67, "lower_mark_eV": -6.5, "upper_mark_eV": -1.2}, "As 4s": {"electrons_per_atom": 1.5, "centre_eV": -11.56, "lower_mark_eV": -12.5, "upper_mark_eV": -9.4}, "As 4p": {"electrons_per_atom": 3.7, "centre_eV": -3.47, "lower_mark_eV": -5.6, "upper_mark_eV": -1.2}, "N 2p": {"electrons_per_atom": 4.0, "centre_eV": -5.38, "lower_mark_eV": -6.3, "upper_mark_eV": -4.2}}, "states_at_the_fermi_level_per_eV_per_atom": 0.37, "mean_states_per_eV_per_atom_in_ranges_from_the_fermi_level": {"−1.5 to 0 eV": 0.38, "−0.3 to 0 eV": 0.26, "0 to 0.3 eV": 0.4, "0 to 1.5 eV": 0.48}, "shares_at_the_fermi_level_percent": {"Zr 4d": 77, "In 5p": 9, "N 2p": 4, "As 4p": 3, "In 5s": 1, "the rest": 5}, "states_at_the_fermi_level_per_eV_per_atom_of_its_element": {"Zr 4d": 0.56, "In 5s": 0.036, "In 5p": 0.26, "As 4s": 0.014, "As 4p": 0.086, "N 2p": 0.062}}, "ground_state": {"method": "r²SCAN", "program": "our DFT code", "energy_above_hull_meV_per_atom": 68, "magnetic_order": "none"}, "notes_on_the_results": {"notes": ["Within 1.5 eV of the Fermi level the density of states, per eV and atom and averaged over about 0.1 eV, is highest (0.76) at the upper end of that range. Within 1.5 eV of the Fermi level it is lowest (0.20) at −0.30 eV."]}, "run_times": {"this_property": ["Our DFT code, r²SCAN single point with density of states (8 atoms, 432 k-points, 2,420-point k-mesh for the density of states): 58 s on 4 vCPUs (AMD EPYC)."]}}